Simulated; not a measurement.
{"formula": "SrPtAuAl2", "space_group": "P4/nmm", "property": "orbital make-up of the electronic states", "method": {"name": "r²SCAN, with Löwdin's projections of the states", "program": "our DFT code", "known_error": "In our tests on 61 crystals, our DFT code and VASP agreed within 0.05 eV on a centre and 1 point on a share nine times in ten, but another choice of orbitals often changes a share by 10 to 60% of itself, and typically moves a centre by 0.1 eV, or by 0.3 for an early metal's d and 0.7 for a metal's p."}, "notes": ["Our DFT code projects the states on free atoms' orbitals, made orthogonal by Löwdin's method, and our own script averages over energy, so counts and shares are approximate.", "A shell's centre is the mean energy of the middle 80% of its filled states, over all its element's atoms, and its marks are the means around their 10% and 90% points. Its count includes its share of the bonds, so a formally empty shell has one too.", "Energies are from the Fermi level, and states are counted down to −12 eV, or −17 for Al 3p. A shell may have gaps between its marks, so its centre is a mean and needn't be a level. Weight in a distant band can pull a mark far out, and the centre too.", "Densities of states are of both spins, and are converged to about 5%, except beside narrow peaks and in dips. Those at the Fermi level are averaged over about 0.1 eV, so beside a steep edge they take in its tail.", "The rest of the states lies in shells that aren't named, such as most elements' outer s, or in no orbital, as between the atoms. Most metals' empty p shells aren't projected on, so their neighbours' counts and shares take in part of that weight.", "The empty d shell of Sr is projected on for the shares, and not for the counts.", "The d shell of Sr is wide enough to take in part of the neighbours' states, so its weight at the Fermi level can be too high.", "These states are calculated without spin–orbit coupling, which would split Au 5d and Pt 5d."], "values": {"filled_shells": {"Pt 5d": {"electrons_per_atom": 9.2, "centre_eV": -3.72, "lower_mark_eV": -4.9, "upper_mark_eV": -2.5}, "Au 5d": {"electrons_per_atom": 9.7, "centre_eV": -5.3, "lower_mark_eV": -6.5, "upper_mark_eV": -4.0}, "Al 3p": {"electrons_per_atom": 2.3, "centre_eV": -3.15, "lower_mark_eV": -6.6, "upper_mark_eV": -0.3}}, "states_at_the_fermi_level_per_eV_per_atom": 0.51, "mean_states_per_eV_per_atom_in_ranges_from_the_fermi_level": {"−1.5 to 0 eV": 0.39, "−0.3 to 0 eV": 0.5, "0 to 0.3 eV": 0.55, "0 to 1.5 eV": 0.42}, "shares_at_the_fermi_level_percent": {"Al 3p": 48, "Sr 4d": 24, "Pt 5d": 9, "Au 5d": 4, "the rest": 15}, "states_at_the_fermi_level_per_eV_per_atom_of_its_element": {"Sr 4d": 0.61, "Pt 5d": 0.24, "Au 5d": 0.097, "Al 3p": 0.61}}, "structure": {"origin_choice": 2, "cell": {"a": 4.483, "c": 10.215}, "sites": [["Sr", "2c", 0.25, 0.25, 0.25], ["Pt", "2c", 0.25, 0.25, 0.6227], ["Au", "2a", 0.75, 0.25, 0], ["Al", "2b", 0.75, 0.25, 0.5], ["Al", "2c", 0.25, 0.25, 0.8677]], "relaxed_in": "r²SCAN", "starting_structure": "a calculated one from the Open Quantum Materials Database"}, "ground_state": {"method": "r²SCAN", "program": "our DFT code", "energy_above_hull_meV_per_atom": 41, "magnetic_order": "none"}, "notes_on_the_results": {"notes": ["Within 1.5 eV of the Fermi level the density of states, per eV and atom and averaged over about 0.1 eV, is highest (0.56) at +0.15 eV. Within 1.5 eV of the Fermi level it is lowest (0.28) at −1.40 eV."]}, "run_times": {"this_property": ["Our DFT code, r²SCAN single point with density of states, 2 runs (10 atoms, 256 k-points, 1,575-point k-mesh for the density of states): 13 to 16 s each on 16 vCPUs (AMD EPYC).", "Of these, the runs added for the analysis of the shells (methods run: r²SCAN) used 3.5 vCPU-minutes.", "Of these, the runs added for the analysis of the Fermi level (methods run: r²SCAN) used 4.3 vCPU-minutes.", "A calculation may also rest on runs that weren't added for it."]}}